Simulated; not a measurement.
{"formula": "HfNH", "space_group": "F-43m", "property": "lattice thermal conductivity", "of": {"temperature_K": 600}, "method": {"name": "the phonons' Boltzmann equation with three-phonon, four-phonon and isotope scattering, and wave-like tunnelling between branches, on forces from r²SCAN", "program": "The DFT code, phono3py 4.13 and FourPhonon 1.3, with our own scripts for the force constants", "known_error": "In our test of r²SCAN near 300 K on 44 crystals that are bonded in three dimensions, it lay typically 13% above single crystals' measured values and 50% above polycrystals', and one in ten was off by a factor of 2. None of those was a metal or a magnet, or held hydrogen."}, "notes": ["The conductivity is a mean over directions, for the perfect lattice as it is at 0 K, whether or not that survives to this temperature.", "The force constants were fitted to the forces in 78 randomly displaced supercells, with Born charges found by perturbation theory with r²SCAN.", "The strongest bonds set the cubic forces' share, which says little of a loosely held atom.", "The carriers' medians are weighted by the heat that each mode carries, and that of the free path needn't be the product of the other two. These medians follow whichever modes still carry the heat, so more scattering can raise them.", "Branches are counted from the lowest at each wavevector.", "The phonons' mesh has 4,913 wavevectors, and a listed mode's share of the heat is that of all its equivalent wavevectors together. The modes nearest Γ also stand for the longer waves that the mesh misses, so their shares, and those of the lowest frequencies, depend on the mesh.", "Tunnelling between branches is in the conductivity, and is left out of the shares of the heat and of the medians.", "The grains' walls are taken to scatter every phonon.", "The crystal is taken as perfectly ordered, and any mixing of its elements on one kind of site, as in a solid solution, would usually lower the conductivity, and greatly if their masses differ widely.", "Hydrogen's zero-point motion is large, and its effect on the force constants is left out. In our test, r²SCAN gave LiH 1.5 times its measured conductivity, and NaH 3 times a pressed pellet's.", "Wavevectors q are in the reciprocal axes of the conventional cell.", "The values leave out spin–orbit coupling.", "The remaining notes are on the crystal's structure and ground state.", "The gap in r²SCAN is typically 20 to 30% too narrow, by our tests."], "structure": {"cell": {"a": 4.956}, "sites": [["Hf", "4a", 0, 0, 0], ["N", "4c", 0.25, 0.25, 0.25], ["H", "4d", 0.75, 0.75, 0.75]], "relaxed_in": "r²SCAN", "starting_structure": "a calculated one from the Open Quantum Materials Database"}, "values": {"conductivity_W_per_m_K": 14, "isotopically_pure_conductivity_W_per_m_K": 14, "conductivity_in_100_nm_grains_W_per_m_K": 9.3, "frequency_below_which_heat_is_carried_in_100_nm_grains_cm-1": {"50%": 127, "90%": 423}, "percent_of_heat_by_the_lowest_three_branches_in_100_nm_grains": 89, "lattice_thermal_diffusivity_mm2_per_s": 4.4, "isochoric_heat_capacity_MJ_per_m3_K": 3.26, "heat_carriers": {"median_free_path_nm": 35, "median_speed_km_per_s": 3.2, "median_lifetime_ps": 9.8, "percent_of_heat_capacity_that_carries_half_the_heat": 1.5}, "frequency_below_which_heat_is_carried_cm-1": {"50%": 111, "90%": 183}, "percent_of_heat_by_frequency_cm-1": {"0 to 50": 27, "50 to 100": 19, "100 to 150": 29, "150 to 200": 16, "200 to 250": 1, "250 to 300": 0, "300 to 350": 0, "350 to 400": 0, "400 to 450": 2, "450 to 500": 3, "over 500": 3}, "percent_of_heat_by_branch": {"1": 14, "2": 36, "3": 44, "4": 2, "5": 2, "6": 3, "7 to 9": 0}, "modes_that_carry_the_most_heat": [{"branch": 2, "at": "q = (1/17, 1/17, 1/17)", "equivalent_wavevectors": 8, "frequency_cm-1": 24, "speed_km_per_s": 3.4, "lifetime_ps": 150, "percent_of_heat": 4.8}, {"branch": 1, "at": "q = (1/17, 1/17, 1/17)", "equivalent_wavevectors": 8, "frequency_cm-1": 24, "speed_km_per_s": 3.4, "lifetime_ps": 150, "percent_of_heat": 4.8}, {"branch": 2, "at": "q = (2/17, 2/17, 0)", "equivalent_wavevectors": 12, "frequency_cm-1": 40, "speed_km_per_s": 3.2, "lifetime_ps": 120, "percent_of_heat": 4.2}, {"branch": 3, "at": "q = (2/17, 0, 0)", "equivalent_wavevectors": 6, "frequency_cm-1": 48, "speed_km_per_s": 5.9, "lifetime_ps": 58, "percent_of_heat": 4.0}, {"branch": 3, "at": "q = (3/17, 1/17, 1/17)", "equivalent_wavevectors": 24, "frequency_cm-1": 76, "speed_km_per_s": 5.5, "lifetime_ps": 19, "percent_of_heat": 3.6}, {"branch": 3, "at": "q = (1/17, 1/17, 1/17)", "equivalent_wavevectors": 8, "frequency_cm-1": 40, "speed_km_per_s": 5.7, "lifetime_ps": 39, "percent_of_heat": 3.6}, {"branch": 3, "at": "q = (5/17, 1/17, 1/17)", "equivalent_wavevectors": 24, "frequency_cm-1": 116, "speed_km_per_s": 4.9, "lifetime_ps": 18, "percent_of_heat": 2.4}, {"branch": 3, "at": "q = (5/17, 3/17, 1/17)", "equivalent_wavevectors": 48, "frequency_cm-1": 126, "speed_km_per_s": 4.4, "lifetime_ps": 11, "percent_of_heat": 2.3}], "heat_capacity_weighted_anharmonic_linewidth_percent_of_frequency": 2.6, "cubic_forces_at_classical_thermal_displacements_percent_of_harmonic": 23, "four_phonon_percent_of_heat_carrying_phonons_scattering": 14, "tunnelling_percent_of_conductivity": 2}, "ground_state": {"method": "r²SCAN", "program": "dft", "energy_above_hull_meV_per_atom": 0, "magnetic_order": "none"}, "notes_on_the_results": {"notes": ["The conductivity would be 18% higher without four-phonon scattering, and 1% lower in the relaxation-time approximation.", "Our own correction for the longest sound waves, which phono3py's mesh samples poorly, gives 10% of the conductivity.", "By the fitted force constants, the lowest optical mode at Γ is 385 cm⁻¹, with 86% of its kinetic energy on N; and the lowest mode of the waves that double the cell, at L, is 103 cm⁻¹, moving the atoms mostly across the wavevector, with 99% of its kinetic energy on Hf. A mode can be low because its atoms are heavy, so these shares needn't show which atom is held most loosely.", "A separate calculation of its harmonic spectrum, by frozen waves, found no imaginary mode at its own wavevectors."]}, "run_times": {"this_property": ["Drawing of randomly displaced supercells: 1 s on 4 vCPUs (AMD EPYC).", "r²SCAN single point, 82 runs: from 6 s (18 atoms, 2×2×2 k-mesh) to 34 s (30 atoms, 16 k-points) on 4 vCPUs (Intel Xeon), summing to 22 min.", "r²SCAN DFPT permittivity and Born charges with their ground state (3 atoms, 8×8×8 k-mesh, further k-points of its own for the field's response): 14 s on 4 vCPUs (Intel Xeon).", "phono3py and FourPhonon, phonon Boltzmann transport with three-phonon scattering and randomly sampled four-phonon processes, after a fit of force constants to given forces (3 atoms, 4,913 three-phonon q-points): 83 s on 16 vCPUs (AMD EPYC).", "Together these used 1.8 vCPU-hours."]}}